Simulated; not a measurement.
{"formula": "LiTlZrBr6", "space_group": "P-31c", "property": "refractive index and optical absorption", "method": {"name": "r²SCAN+rVV10 by independent particles, moved to HSE06's gap, without excitons, local fields, phonons or spin–orbit coupling", "program": "dft", "known_error": "In our tests on 54 crystals with direct gaps over 1.2 eV, it missed the refractive index measured below the gap by 3% on average, while Abbe numbers were about a quarter too high, and absorption near the edge was often only half the measured."}, "notes": ["If p, d or f levels of Tl form a band edge, spin–orbit coupling mixes them, which can brighten a weak or forbidden transition, though not one that parity forbids.", "The onsets share the error of HSE06's gap. In our tests on 150 semiconductors to which it gave 1 to 4 eV, HSE06 missed the measured gap by 0.3 eV on average, and was up to about 1 eV too narrow in ionic ones.", "In our tests on five halides of Tl or Pb, HSE06's gap with the coupling was 0.4 to 1.0 eV narrower than the measured one.", "The remaining notes are on the crystal's structure and ground state.", "The gap of a halide in r²SCAN+rVV10 is typically 25 to 35% too narrow, by our tests."], "caution": "Some of these results are doubtful; see the notes after them.", "values": {"refractive_index_at_long_wavelengths": 2.03, "electronic_permittivity": 4.13, "refractive_index_at_589_nm": 2.14, "refractive_index_at_589_nm_by_polarisation": {"across c": 2.12, "along c": 2.17}, "birefringence_at_long_wavelengths": 0.027, "birefringence_at_589_nm": 0.041, "abbe_number": 12, "onset_of_direct_absorption_at_1_per_μm_eV": 3.33, "onset_above_band_gap_eV": 0.36, "onset_of_direct_absorption_at_10_per_μm_eV": 3.42, "direct_absorption_at_589_nm_per_μm": 0, "efficiency_of_an_ideal_solar_cell_0.5_μm_thick_by_direct_absorption_percent": 2.1}, "structure": {"cell": {"a": 6.957, "c": 13.778}, "sites": [["Li", "2c", "1/3", "2/3", 0.25], ["Tl", "2b", 0, 0, 0], ["Zr", "2d", "2/3", "1/3", 0.25], ["Br", "12i", 0.0083, 0.3797, 0.6385]], "relaxed_in": "r²SCAN+rVV10", "starting_structure": "a calculated one from the Alexandria database"}, "ground_state": {"method": "r²SCAN+rVV10", "program": "dft", "energy_above_hull_meV_per_atom": 41, "magnetic_order": "none"}, "notes_on_the_results": {"notes": ["Every transition is moved up by 0.61 eV, which makes the least direct gap 3.16 eV, as in HSE06. The band gap in HSE06 is 2.96 eV, and without phonons nothing is absorbed between the two.", "The transition across r²SCAN+rVV10's least direct gap, at Γ, is weak: its Kane energy 2|p|²/m is 0.21 eV, as a mean over polarisations (0.31 across c and 0.00 along c). That is summed over the 3 transitions within about 0.03 eV of the lowest. The first transition at that point whose mean Kane energy is 1 eV or more lies 0.90 eV higher.", "The polarisations' onsets lie close together: their spread, from where one reaches 1 per μm to where all do, is 0.03 eV.", "Up to 10 eV, the mean ε₂, smoothed by 0.1 eV, has peaks of 2.7 at 3.6 eV, 5.2 at 4.4 eV and 4.9 at 6.3 eV.", "Sunlight (AM1.5G) offers 2.1 mA/cm² above the band gap of 2.96 eV, of which a film 500 nm thick on a mirror, with no reflection at its front, absorbs 0.9 by direct transitions. With only the radiative loss of a perfect absorber with that gap, a film's efficiency would be 2.1%.", "Spin–orbit coupling, which is left out, narrows the least direct gap by 0.08 eV, and may move the onsets by as much."]}, "run_times": {"this_property": ["HSE06 single point with band energies (18 atoms, 32 k-points, bands at 1 k-point): 33 s on 32 vCPUs (Intel Xeon).", "r²SCAN+rVV10 single point with independent-particle optics (18 atoms, 32 k-points, 180 bands, k·p interpolation between the k-points): 89 s on 4 vCPUs (Intel Xeon).", "r²SCAN+rVV10 single point with independent-particle optics (18 atoms, 32 k-points, 1 k-point for the optics, 51 empty bands): 39 s on 4 vCPUs (Intel Xeon).", "Together these used 26 vCPU-minutes."]}}